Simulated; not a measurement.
{"formula": "WNiIr2", "space_group": "Pmmm", "property": "relaxed structure and formation energy", "method": {"name": "r²SCAN", "program": "dft", "known_error": "On magnetic metals in our tests, it missed measured formation enthalpies by 0.08 eV per atom and volumes by 2% on average. Its competing phases and elements may have used any of our builds. Put on one zero, their energies agreed within 0.13 meV per atom in nine of ten, but about one magnetic run in fifty ended in another state."}, "notes": ["A learned potential took the relaxation's first steps, and DFT finished it. No distortion of lower symmetry was looked for, except any that an order of spins or orbitals brings, so the crystal may be unstable against one.", "The values with spin–orbit coupling rest on a further run, with no atom moved and the spins started along c. All the others leave it out.", "The hull is built from a list of measured and predicted phases of these elements, in the same method. Most of those were relaxed by a learned potential and then loosely by DFT, which in a few left the potential's cell as it was.", "In our tests the cohesive energies of 22 transition metals missed by 0.4 eV per atom on average, and a compound carries its elements' errors in proportion.", "The states at the Fermi level are averaged over about 0.1 eV.", "The formation energy is relative to bcc W, ferromagnetic fcc Ni and fcc Ir."], "caution": "Some of these results are doubtful; see the notes after them.", "values": {"formation_energy_eV_per_atom": -0.197, "energy_above_hull_meV_per_atom": 101, "cohesive_energy_eV_per_atom": 6.91, "band_gap_eV": 0.0, "states_at_fermi_level_per_eV_per_atom": 0.84, "unenhanced_sommerfeld_coefficient_mJ_per_K2_per_mol_of_atoms": 1.99, "density_g_per_cm3": 18.94, "volume_Å3_per_atom": 13.74, "magnetic_order": "ferromagnetic", "kind_of_order_is_decided_in_this_method": false, "net_moment_μB_per_formula_unit": 0.45, "formation_energy_with_spin_orbit_eV_per_atom": -0.195, "band_gap_with_spin_orbit_eV": 0.0, "states_at_fermi_level_with_spin_orbit_per_eV_per_atom": 0.91, "dimensions_of_bonding": 3, "is_polar": false, "nearest_neighbours_Å": {"Ir–Ir": 2.6, "Ni–Ir": 2.64, "W–Ir": 2.7}, "neighbours": {"W": "8 Ir at 2.70 Å, 2 Ni at 2.72 Å and 2 W at 2.74 Å [cuboctahedron]", "Ni": "8 Ir at 2.64 Å, 2 W at 2.72 Å and 2 Ni at 2.74 Å [cuboctahedron]", "Ir": "4 Ir (1 at 2.60, 2 at 2.74 and 1 at 2.84 Å), 4 Ni at 2.64 Å and 4 W at 2.70 Å [cuboctahedron]"}, "lowest_mixture_of_other_formulas": [{"formula": "WIr3", "space_group": "P6_3/mmc", "share_of_atoms": 0.5, "formation_energy_eV_per_atom": -0.367, "structure_is_from": "the Materials Project"}, {"formula": "WNi2Ir", "space_group": "Pmn2_1", "share_of_atoms": 0.5, "formation_energy_eV_per_atom": -0.214, "structure_is_from": "our own calculations"}], "energy_above_that_mixture_meV_per_atom": 94}, "structure": {"cell": {"a": 2.738, "b": 3.691, "c": 5.438}, "sites": [["W", "1a", 0, 0, 0], ["Ni", "1c", 0, 0, 0.5], ["Ir", "2t", 0.5, 0.5, 0.2607]], "relaxed_in": "r²SCAN", "before_relaxation": {"source": "a calculated one from the Alexandria database", "space_group": "Pmmm", "cell": {"a": 2.76, "b": 3.729, "c": 5.476}, "sites": [["W", "1a", 0, 0, 0], ["Ni", "1c", 0, 0, 0.5], ["Ir", "2t", 0.5, 0.5, 0.2603]]}}, "notes_on_the_results": {"notes": ["The crystal lies 101 meV per atom above another structure of this formula, one from our own calculations in space group Pmmn. That structure has a formation energy of −0.298 eV per atom and 13.6 Å³ per atom, and is listed with 8 atoms in its primitive cell. On its own mesh of k-points, that structure's gap is zero in r²SCAN.", "The magnetic order is undecided, since the lowest states are too close to rank with confidence. DFT often gives a metal weak moments that the real one lacks, so this one's may not be real.", "Spin–orbit coupling takes its largest spin moment from 0.36 to 0.17 μB."]}, "run_times": {"relaxation_and_ground_state": ["The learned potential PET-OMat, first guess at the structure, which DFT may not use (4 atoms): 11 s on 4 vCPUs (Intel Xeon).", "r²SCAN single point, 11 runs: from 5 s (4 atoms, 600 k-points, light settings) to 17 s (8 atoms, 280 k-points, spin-polarised, light settings) on 4 vCPUs (Intel Xeon), summing to 2.2 min.", "r²SCAN single point (8 atoms, 1,950 k-points, spin-polarised): 68 s on 16 vCPUs (Intel Xeon).", "r²SCAN relaxation, 4 runs (spin-polarised): from 10 s (4 atoms, 700 k-points, 5 steps) to 44 s (8 atoms, 1,950 k-points, 4 steps) on 16 vCPUs (Intel Xeon), summing to 1.9 min.", "r²SCAN single point, 5 runs (8 atoms, spin-polarised, light settings): from 42 s (300 k-points) to 2.9 min (336 k-points) on 4 vCPUs (Intel Xeon), summing to 7.2 min.", "r²SCAN single point, 2 runs (16 atoms, 160 k-points, spin-polarised, light settings): 35 to 93 s each on 16 vCPUs (Intel Xeon).", "r²SCAN single point with band energies (4 atoms, 3,900 k-points, bands at 615 k-points, spin-polarised): 25 s on 16 vCPUs (Intel Xeon).", "r²SCAN single point with density of states (4 atoms, 2,592 k-points, spin-polarised): 18 s on 16 vCPUs (Intel Xeon).", "r²SCAN+SOC single point with density of states (4 atoms, 2,592 k-points): 55 s on 16 vCPUs (Intel Xeon).", "Together these used 2.4 vCPU-hours."]}}